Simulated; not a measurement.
{"formula": "InNbS2", "space_group": "P-6m2", "property": "Bader charges", "method": {"name": "r²SCAN, with Bader's analysis of the density", "program": "our DFT code", "known_error": "In our tests on over 100 crystals, our DFT code's and VASP's mean charges of an element differed by 0.01 e in the median, and by about 0.3 e at most, in perchlorates, where our DFT code's match a calculation with all the electrons."}, "notes": ["A Bader charge is not an oxidation state: in a salt it's usually smaller, and in an alloy it also counts how the atoms share the space.", "Our own script averages the atoms' charges, and gives any maximum of the density on a bond between two like atoms of a non-metal or metalloid to those atoms.", "Electrons between the atoms, as in an electride, count as an atom's unless the density has a maximum there."], "values": {"mean_charges_e": {"In": 0.52, "Nb": 1.57, "S": -1.05}, "mean_basin_volumes_Å3": {"In": 24.3, "Nb": 13.2, "S": 21.6}}, "structure": {"cell": {"a": 3.361, "c": 8.244}, "sites": [["In", "1a", 0, 0, 0], ["Nb", "1b", 0, 0, 0.5], ["S", "2h", "1/3", "2/3", 0.3106]], "relaxed_in": "r²SCAN", "starting_structure": "a calculated one from the Materials Project"}, "ground_state": {"method": "r²SCAN", "program": "our DFT code", "energy_above_hull_meV_per_atom": 38, "magnetic_order": "none"}, "notes_on_the_results": {"notes": ["The remaining notes are on the crystal's structure and ground state.", "The crystal lies 38 meV per atom above another structure of this formula, one from the Materials Project in space group P-6m2 too but with its atoms arranged differently."]}, "run_times": {"this_property": ["Our DFT code, r²SCAN single point with Bader charges (4 atoms, 3,200 k-points): 16 s on 4 vCPUs (AMD EPYC)."]}}